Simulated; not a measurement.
{"formula": "CoSb2F8", "space_group": "C2/m", "property": "refractive index and optical absorption", "method": {"name": "r²SCAN+U+rVV10 by independent particles, moved to HSE06's gap, without excitons, local fields, phonons or spin–orbit coupling", "program": "dft", "known_error": "We have no test on magnets, and in our tests on 54 other crystals with direct gaps over 1.2 eV, it missed the refractive index measured below the gap by 3% on average."}, "notes": ["In a magnet one shift for all transitions is crude, and those within an ion's own shell, which colour many such crystals, are missing. Local fields would lower the index and the absorption most for light polarised perpendicular to its chains. If p, d or f levels of Sb form a band edge, spin–orbit coupling mixes them, which can brighten a weak or forbidden transition, though not one that parity forbids, and can shrink the spread between polarisations.", "The onsets share the error of HSE06's gap. In our tests on 44 magnetic insulators of 3d metals, HSE06 missed the measured gap, mostly an edge of absorption, by 0.7 eV on average, and was usually too wide.", "Coordinates of k are in the reciprocal axes of the conventional cell.", "The remaining notes are on the crystal's structure and ground state.", "In our tests on five chlorides and bromides, the gap in r²SCAN with a U was up to 1.5 eV too narrow. We have tested no fluoride, whose gap may be several eV too narrow.", "r²SCAN+U+rVV10 can choose the wrong magnetic order, or give one to a crystal that really has none."], "caution": "The crystal's structure or ground state is in some doubt; see the notes after the results.", "structure": {"cell": {"a": 14.966, "b": 5.107, "c": 4.907, "beta": 102.97}, "sites": [["Co", "2a", 0, 0, 0], ["Sb", "4i", 0.1806, 0, 0.7456], ["F", "4i", 0.0762, 0, 0.3829], ["F", "4i", 0.2449, 0, 0.169], ["F", "8j", 0.0957, 0.242, 0.8735]], "relaxed_in": "r²SCAN+U+rVV10 (U = 2.3 eV on Co)", "starting_structure": "a calculated one from the Alexandria database"}, "values": {"refractive_index_at_long_wavelengths": 1.61, "electronic_permittivity": 2.58, "refractive_index_at_589_nm": 1.63, "refractive_index_at_589_nm_by_polarisation": {"at 23° from a": 1.59, "along b": 1.64, "at 36° from c": 1.66}, "birefringence_at_long_wavelengths": 0.068, "birefringence_at_589_nm": 0.075, "abbe_number": 34, "onset_of_direct_absorption_at_1_per_μm_eV": 4.79, "onset_above_band_gap_eV": 0.23, "onset_of_direct_absorption_at_10_per_μm_eV": 5.53, "direct_absorption_at_589_nm_per_μm": 0, "efficiency_of_an_ideal_solar_cell_0.5_μm_thick_by_direct_absorption_percent": 0.0}, "ground_state": {"method": "r²SCAN+U+rVV10", "program": "dft", "energy_above_hull_meV_per_atom": 108, "magnetic_order": "ferromagnetic", "kind_of_order_is_decided_in_this_method": false}, "notes_on_the_results": {"notes": ["Every transition is moved up by 0.89 eV, which makes the least direct gap 4.56 eV, as in HSE06. That is also its band gap.", "The transition across r²SCAN+U+rVV10's least direct gap, at a point near k = (0.99, 0.41, −0.5), is weak: its Kane energy 2|p|²/m is 0.10 eV, as a mean over polarisations. The first transition at that point whose mean Kane energy is 1 eV or more lies 1.00 eV higher.", "Some polarisation reaches 1 per μm at 4.75 eV, and at 5.36 eV all of them do, a spread of 0.61 eV. The first polarisation lies along b and the last nearly perpendicular to the bc plane, 90° apart.", "Up to 12 eV, the mean ε₂, smoothed by 0.1 eV, has peaks of 3.2 at 8.4 eV and 1.9 at 10.6 eV.", "The remaining notes are on the crystal's structure and ground state.", "The magnetic order is undecided, since the lowest states are too close to rank with confidence.", "The gap depends on the order: in r²SCAN+U+rVV10 and on the same k-points, another state, with opposed spins and no net moment, has a gap that is 0.15 eV wider."]}, "run_times": {"this_property": ["HSE06 single point with band energies (11 atoms, 36 k-points, bands at 4 k-points, spin-polarised): 25 s on 16 vCPUs (AMD EPYC).", "r²SCAN+U+rVV10 single point with independent-particle optics (11 atoms, 288 k-points, 96 bands, k·p interpolation between the k-points, spin-polarised): 70 s on 16 vCPUs (AMD EPYC).", "r²SCAN+U+rVV10 single point with independent-particle optics (11 atoms, 288 k-points, 1 k-point for the optics, 26 empty bands, spin-polarised): 32 s on 16 vCPUs (AMD EPYC).", "Together these used 34 vCPU-minutes."]}}